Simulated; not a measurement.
{"formula": "LaSb3", "space_group": "Pm-3m", "property": "optical response and colour of a metal", "method": {"name": "r²SCAN+rVV10", "program": "dft", "known_error": "In our tests on 21 metals, its reflectance near 633 nm missed the measured one by 4 percentage points in the median, but by 19 to 28 in copper, TiN and AuAl₂, and in an earlier test by 38 in VN."}, "notes": ["The spectrum is that of independent particles, without local fields or spin–orbit coupling. The free electrons' damping isn't calculated, but taken as 0.1 eV. The transitions between bands are smeared by 0.1 eV, and their lifetimes, which would smooth peaks and dips, are left out.", "A reflectance is a flat surface's at normal incidence, and the colour is that of its mirror reflection in daylight. They and ε are means over polarisations. The film is free-standing and has that mean ε, and the sunlight is AM1.5G. The sphere is far smaller than the wavelength, and a value for a range is a mean over photon energy. The dip is the lowest clear local minimum from 390 to 750 nm, and its place is only rough.", "r²SCAN+rVV10 misplaces the f levels of La, so the transitions from or to them are unreliable.", "The lowest plasmon is taken as the first energy at which ε₁ rises through zero with an ε₂ under 2, or under 5 if that zero is sharp. The strongest peak of energy loss can lie far higher. Over 8 eV ε₁ often grazes zero, so the plasmon can be many eV wide, and another zero could have counted. Its energy hasn't been tested against measurement."], "values": {"unscreened_plasma_energy_of_free_electrons_eV": 7.38, "lowest_plasmon_eV": 14.79, "interband_onset_eV": null, "reflectance_percent": {"450 nm": 61, "550 nm": 67, "633 nm": 66, "650 nm": 66}, "permittivity_at_633_nm": {"ε1": -11, "ε2": 25}, "dip_in_reflectance": {"wavelength_nm": 450, "reflectance_percent": 61}, "interband_ε2": {"0.5 eV": 36, "0.75 eV": 67, "1 eV": 40, "1.25 eV": 26, "1.5 eV": 20, "2 eV": 24, "3 eV": 16, "5 eV": 5.4}, "plasmonic_quality_−ε1/ε2_at_633_nm": 0.43, "colour_CIELAB": {"L*": 85, "a*": -2, "b*": 4, "C*": 4}, "sunlight_absorbed_by_an_opaque_piece_percent": 28, "daylight_through_a_10_nm_film_percent": 18, "absorption_of_a_small_sphere_in_water_um2_per_um3": {"400 to 700 nm": 12, "700 to 1350 nm": 3.7}, "mean_interband_ε2_from_800_to_2500_nm": 40}, "structure": {"cell": {"a": 4.812}, "sites": [["La", "1a", 0, 0, 0], ["Sb", "3c", 0, 0.5, 0.5]], "relaxed_in": "r²SCAN+rVV10", "starting_structure": "a calculated one from the Alexandria database"}, "ground_state": {"method": "r²SCAN+rVV10", "program": "dft", "energy_above_hull_meV_per_atom": 109, "magnetic_order": "none"}, "notes_on_the_results": {"notes": ["With the transitions between bands, the lowest plasmon lies at 14.79 eV, where the mean ε₁ rises through zero and ε₂, with the free electrons' part, is 0.24.", "Up to 8 eV, the mean ε₂ of the transitions between bands has a local peak of 67 at 0.8 eV. It is already over 1 at 0.3 eV, the lowest energy that is looked at, so no onset is given. A clear window, in which it stays under 1 just above the plasmon, is looked for only where the plasmon lies under 5 eV.", "The absorption of a small sphere of it in water has no strong, clear peak between 0.5 and 5 eV, but rises to 96 μm² per μm³ by 5 eV. The sphere's plasmon needs ε₁ near −3.5 and a small ε₂."]}, "run_times": {"this_property": ["r²SCAN+rVV10 single point with independent-particle optics (4 atoms, 9×9×9 k-mesh, 72 bands, k·p interpolation between the k-points): 32 s on 4 vCPUs (AMD EPYC)."]}}